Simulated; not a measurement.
{"formula": "Ge7Si9", "space_group": "P1", "property": "orbital make-up of the electronic states", "method": {"name": "r²SCAN, with Löwdin's projections of the states", "program": "our DFT code", "known_error": "In our tests on 61 crystals, our DFT code and VASP agreed within 0.05 eV on a centre and 1 point on a share nine times in ten, but another choice of orbitals often changes a share by 10 to 60% of itself, and typically moves a centre by 0.1 eV, or by 0.3 for an early metal's d and 0.7 for a metal's p."}, "notes": ["Our DFT code projects the states on free atoms' orbitals, made orthogonal by Löwdin's method, and our own script averages over energy, so counts and shares are approximate.", "A shell's centre is the mean energy of the middle 80% of its filled states, over all its element's atoms, and its marks are the means around their 10% and 90% points. Its count includes its share of the bonds, so a formally empty shell has one too.", "Energies are from the valence-band top, and states are counted down to −17 eV. A shell may have gaps between its marks, so its centre is a mean and needn't be a level. Weight in a distant band can pull a mark far out, and the centre too.", "The shares of the highest filled and the lowest empty state are means over any states that are degenerate with them. Those within 0.3 eV can differ, since a flatter band nearby can outweigh that state.", "The rest of the states lies in shells that aren't named, such as most elements' outer s, or in no orbital, as between the atoms."], "structure": {"cell": {"a": 5.534, "b": 7.826, "c": 15.661, "alpha": 90, "beta": 90.01, "gamma": 90.01}, "sites": [["Ge", "1a", 0, 0, 0], ["Ge", "1a", -0.0006, 0.0019, 0.4973], ["Ge", "1a", 0.237, 0.494, 0.8713], ["Ge", "1a", 0.2389, 0.4929, 0.3722], ["Ge", "1a", 0.2396, 0.4938, 0.1248], ["Ge", "1a", 0.2414, 0.496, 0.622], ["Ge", "1a", 0.2481, 0.001, 0.8713], ["Ge", "1a", 0.4939, 0.7503, 0.1257], ["Ge", "1a", 0.4915, 0.7506, 0.3711], ["Ge", "1a", 0.4982, 0.7458, 0.87], ["Ge", "1a", 0.7371, 0.2505, 0.9983], ["Ge", "1a", 0.7436, 0.7462, 0.4991], ["Ge", "1a", 0.7485, 0.7449, 0.9983], ["Ge", "1a", 0.9903, 0.9987, 0.7445], ["Si", "1a", 0.2441, 0.0021, 0.3708], ["Si", "1a", 0.2446, 0.0013, 0.1263], ["Si", "1a", 0.2518, 0.9991, 0.622], ["Si", "1a", 0.491, 0.7489, 0.6234], ["Si", "1a", 0.4927, 0.2452, 0.1258], ["Si", "1a", 0.4964, 0.2449, 0.3727], ["Si", "1a", 0.4963, 0.2463, 0.622], ["Si", "1a", 0.497, 0.2494, 0.8699], ["Si", "1a", 0.7398, 0.2489, 0.4976], ["Si", "1a", 0.74, 0.2506, 0.7458], ["Si", "1a", 0.7417, 0.2463, 0.2486], ["Si", "1a", 0.7439, 0.7447, 0.7443], ["Si", "1a", 0.7515, 0.749, 0.2488], ["Si", "1a", 0.984, 0.4956, 0.2483], ["Si", "1a", 0.986, 0.4966, 0.7459], ["Si", "1a", 0.9885, 0.4937, 0.4974], ["Si", "1a", 0.994, 0, 0.2485], ["Si", "1a", 0.9952, 0.4954, 0.9986]], "relaxed_in": "r²SCAN", "starting_structure": "a calculated one from the Open Quantum Materials Database"}, "values": {"filled_shells": {"Ge 4s": {"electrons_per_atom": 1.3, "centre_eV": -9.35, "lower_mark_eV": -11.9, "upper_mark_eV": -5.1}, "Ge 4p": {"electrons_per_atom": 2.8, "centre_eV": -3.68, "lower_mark_eV": -8.9, "upper_mark_eV": -1.3}, "Si 3p": {"electrons_per_atom": 2.7, "centre_eV": -3.88, "lower_mark_eV": -8.9, "upper_mark_eV": -1.5}}, "shares_within_0.3_eV_of_the_valence_band_top_percent": {"Ge 4p": 51, "Si 3p": 46, "the rest": 3}, "shares_within_0.3_eV_of_the_conduction_band_bottom_percent": {"Si 3p": 36, "Ge 4p": 23, "Ge 4s": 16, "the rest": 25}, "shares_of_the_highest_filled_state_percent": {"Ge 4p": 57, "Si 3p": 40, "the rest": 3}, "shares_of_the_lowest_empty_state_percent": {"Si 3p": 37, "Ge 4p": 21, "Ge 4s": 15, "the rest": 27}}, "ground_state": {"method": "r²SCAN", "program": "our DFT code", "energy_above_hull_meV_per_atom": 8, "magnetic_order": "none"}, "notes_on_the_results": {"notes": ["The remaining notes are on the crystal's structure and ground state.", "At its size, the gap in r²SCAN is typically 20 to 40% too narrow, by our tests, and can be under half the real one."]}, "run_times": {"this_property": ["Our DFT code, r²SCAN single point with density of states (32 atoms, 72 k-points, 280-point k-mesh for the density of states): 5.4 min on 16 vCPUs (AMD EPYC)."]}}